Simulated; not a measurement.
{"fragment": "HCHO", "formula": "CH2O", "covered_by": "hfac*, 2 in the cell, or 1.3 a nm²", "abbreviations": {"hfac": "hexafluoroacetylacetonate, C5HO2F6"}, "face": "Rh(111)", "about": "Part of a network of reactions for the thermal atomic layer deposition of Rh on itself. The slab was cut from the crystal at rev-vdW-DF2's lattice (a = 3.811 Å), and is 6.6 Å thick, with its lowest 50% of atoms held. In rev-vdW-DF2's tests of this slab with Cl, CO and an adatom, a finer k-mesh than the energies' moved an energy of adsorption by up to 0.01 eV (0.6%), a wider cell (where the site was the same) by 0.04 eV (2.1%), and more held layers by 0.06 eV (3.0%), where the percentages are of those energies' mean size. The clean slab has no moment in rev-vdW-DF2, but r²SCAN+rVV10 has a magnetic state that is 3 meV an atom lower, which isn't used.", "method": "Plane-wave PAW DFT in our DFT code. rev-vdW-DF2 made the structures and vibrations, from starts that learned potentials proposed, and r²SCAN+rVV10, optB88-vdW and RPBE are single points on those structures. optB88-vdW is close kin to rev-vdW-DF2, so their agreement shows little. RPBE has no dispersion, so it binds large fragments too weakly, to the slab and to each other. A star marks what is adsorbed. Energies are electronic, with no zero-point energy unless they say so. PET-MAD ran with D3 dispersion. The slab is Rh100, with its lowest 50 atoms held, in a cell of 1.57 nm² by 25 Å, with a dipole correction. Its k-mesh is 2×2 shifted for structures and 3×3 for energies, which are extrapolated from a Gaussian smearing of 0.2 eV. Each energy had a search for lower electronic states. rev-vdW-DF2's also tested for a magnet, and the other methods have spin only where it found one. In a bond or a structure the slab's atoms are marked (s) and the layer's (l), and z is from the slab's highest atom under the layer alone. Atoms count as bonded within 1.22 times the sum of their covalent radii plus 0.1 Å, and hollows of different stacking aren't told apart. Wavenumbers are with the slab held still, so by the reduced mass the stretch of a bond to one of its atoms is too low, by up to about half where that atom is much the lighter. The layer is held still too, so the stretch of a heavy atom's bond to one of its light atoms can be several times too low. The layer's copies are spectators, and whatever the equation names is added to them. Every structure has that same count, which stay whole on the slab but are arranged anew, and its energy is taken against the layer alone, as its own search arranged it, which needn't be the lowest way. What is added can squeeze the spectators into the rest of a small cell, which can cost more than on a wide face at this coverage. Only a metal atom that is added, bare or in a complex, may bond to spectators, and not if one of its ligands is their like. Any other bond to one counts as another species, and so as another step. Whether such a layer would form, or last at a process's temperature, isn't tested here.", "the_layer_alone_in_rev-vdW-DF2": {"copies_by_their_bonds": {"C to 1 Rh (×3); O to 1 Rh; O to 2 Rh": 2}}, "known_errors": ["Against 9 binding energies of H, O and small molecules on Ru, Rh and Ir, derived from measurements, the mean absolute error was 0.33 eV (29% of the mean size) in rev-vdW-DF2, 0.49 (43%) in r²SCAN+rVV10, 0.33 (29%) in optB88-vdW and 0.29 (25%) in RPBE. In rev-vdW-DF2, all of them were too strong. RPBE's error is mostly that of NH₃ and two alkanes, which it binds too weakly or not at all. In rev-vdW-DF2, 7 differences between them of over 0.2 eV (0.61 on average) were 25% off, and 100% had the right sign. So rev-vdW-DF2 missed our pass mark (0.2 eV and 25%, with differences under 50% off and 85% right in sign). Trends between faces are barely tested. No measured case had a halogen, a precursor or a large ligand, or was on Mo or a compound.", "That check is of clean faces. Among spectators only two values were checked, water's binding among O on Ru and CO's barrier to burning among O on Rh (with 0.44 of a layer, against the measured 0.5), and the mean absolute error was 0.18 eV (20% of the mean size) in rev-vdW-DF2, 0.33 (37%) in r²SCAN+rVV10, 0.18 (21%) in optB88-vdW and 0.27 (30%) in RPBE. These are too few for a pass.", "A lower arrangement may exist. A fragment that is no step's reactant has seldom had such a start.", "Of 161 random states and tops on covered faces, a search twice as long from another seed found one lower by over 0.1 eV for 29 (18%), by 1.12 eV at most, and only a higher one for 25. It found one for 1 of the 2 that had none.", "In 14 random cases with no spin in the narrower cells, VASP's r²SCAN+rVV10 gave the saddles' heights over their two ends within 0.008 eV of this program's on average (1.0% of their mean size), and 0.04 eV at worst."], "search": "The learned potential PET-MAD relaxed 73 starts, and then 32 changes to the lowest. Some were set aside, as it broke up (1 start). Another learned potential relaxed the lowest again. DFT relaxed 4 of the proposed structures.", "reaction": "HCHO(g) → HCHO*", "its_energy_eV": {"covered": {"rev-vdW-DF2": -1.21, "r²SCAN+rVV10": -1.46, "optB88-vdW": -1.21, "RPBE": -0.33, "range": "1.13 eV, 107% of their mean size (0.25 eV without RPBE)", "signs": "agree"}, "clean": {"rev-vdW-DF2": -1.13, "r²SCAN+rVV10": -1.4, "optB88-vdW": -1.11, "RPBE": -0.34}}, "rise_from_the_clean_face_eV": {"rev-vdW-DF2": -0.07, "r²SCAN+rVV10": -0.06, "optB88-vdW": -0.1, "RPBE": 0.01, "range": "0.11 eV, of values near zero (0.04 eV without RPBE)", "signs": "too near zero to tell"}, "in_rev-vdW-DF2": {"bonded": "C to 1 Rh; O to 2 Rh", "bonded_on_the_clean_face": "C to 1 Rh; O to 2 Rh", "bonds_to_the_slab_Å": {"C1–Rh(s)": [2.08], "O4–Rh(s)": [2.14, 2.15]}, "own_bonds_Å": {"C1–H2": 1.1, "C1–H3": 1.1, "C1–O4": 1.38}, "bader_charge_e": -0.37, "bader_charges_e": {"C1": 0.42, "H2": 0.07, "H3": 0.06, "O4": -0.91}, "work_function_eV": {"the_layer_alone": 5.93, "with_it": 5.83}, "wavenumbers_cm-1": "156 194 264 365 479 636 909 1092 1127 1405 2909 2995", "to_the_nearest_spectators_Å": ["H2–F(l) 2.56", "O4–F(l) 2.91"], "structure_Å": "C1 0.00 0.00 1.77; H2 -0.92 -0.33 2.27; H3 0.92 -0.32 2.28; O4 0.00 1.35 1.48; Rh(s) 0.01 -0.76 -0.17; Rh(s) -1.35 1.62 -0.17; Rh(s) 1.32 1.60 -0.18; F(l) -3.46 -0.18 2.58; F(l) -0.25 4.07 2.51"}, "notes": ["Some of the clean face's values are from a cell of another width."], "run_times": ["a search for a fragment's layers with the learned potential PET-MAD (184 atoms): 4,902 s on 16 vCPUs (AMD EPYC).", "anneals by molecular dynamics, and relaxations with a learned potential, and not DFT (128 atoms): 99 s on one shared H100.", "relaxations with a learned potential, and not DFT, 2 runs (128 to 132 atoms): 2 s each on one shared H100.", "rev-vdW-DF2 relaxation of a slab in our DFT code, 8 runs (128 to 132 atoms): 199 to 428 s each on 16 vCPUs (AMD EPYC, Intel Xeon).", "rev-vdW-DF2 single point on a slab in our DFT code, with a search for lower electronic states, 4 runs (128 to 132 atoms): 104 to 2,424 s each on 16 vCPUs (AMD EPYC, Intel Xeon).", "a search for a fragment's poses with the learned potential PET-MAD (104 atoms): 152 s on 16 vCPUs (Intel Xeon).", "a search for a fragment's poses among spectators with the learned potential PET-MAD (132 atoms): 498 s on 16 vCPUs (Intel Xeon).", "r²SCAN+rVV10 single point on a slab in our DFT code, with a search for lower electronic states, 2 runs (128 to 132 atoms): 640 to 762 s each on 16 vCPUs (Intel Xeon).", "optB88-vdW single point on a slab in our DFT code, with a search for lower electronic states, 2 runs (128 to 132 atoms): 115 to 548 s each on 16 vCPUs (AMD EPYC, Intel Xeon).", "RPBE single point on a slab in our DFT code, with a search for lower electronic states, 2 runs (128 to 132 atoms): 91 to 107 s each on 16 vCPUs (AMD EPYC).", "rev-vdW-DF2 force constants of an adsorbate by finite differences in our DFT code (132 atoms): 815 s on 16 vCPUs (AMD EPYC)."]}